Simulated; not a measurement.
{"formula": "UO2Cl", "space_group": "Cmcm", "property": "one free layer's structure and bands, and the energy to peel it off the crystal", "method": {"name": "r²SCAN+rVV10, with HSE06 for the gap that is marked so", "program": "dft", "known_error": "Layers with moments or a Hubbard U are all but untested against measurement, and in our tests of r²SCAN+rVV10 on others its exfoliation energies lay within the wide scatter of measurements for three crystals and 35% under the one measurement for a fourth, the gaps of 11 monolayers were on average a fifth narrower than tunnelling spectra give on a substrate (which itself narrows them), and the ionisation energies of three dichalcogenides were within 0.15 eV of the usual values on a substrate, so that with the narrow gaps their affinities came out 0.4 to 0.6 eV too large, while wide-gap BN's ionisation energy was 1.5 eV too small. Those tests were all without HSE06."}, "notes": ["The gap is called direct or indirect in the zone of the layer's magnetic cell.", "Here k is in the reciprocal vectors of the layer's cell.", "The f electrons may fill other orbitals in each run in HSE06 or with spin–orbit coupling, which isn't checked, so those gaps are less sure.", "The layer's other figures leave out spin–orbit coupling.", "The free layer keeps the order of spins that it has within the crystal, and no other was tried.", "The crystal's spins or orbitals distort it. The bulk structure given here averages that out, but the layer keeps it, and its strain and contacts are counted from the distorted crystal.", "The shortest contact between the crystal's layers is Cl–Cl.", "The layer was relaxed with about 14 Å of vacuum between its images, keeping its symmetry, and wasn't tested for distortions or unstable vibrations. Its cell is converged to about 0.3% by its stress, with any steps made between relaxations in fixed cells.", "The space group and the ground state are the bulk crystal's, as are the sizes of the errors in the later notes, though their warnings about the method hold for the layer too.", "The remaining notes are on the crystal's structure and ground state.", "A partly filled 5f shell has several states in r²SCAN, and a calculation can end in one that is up to 0.1 eV per atom above the lowest, with another gap and another ranking of the magnetic orders.", "The ground state's moments on uranium are the spins alone, without the orbital moments that spin–orbit coupling brings. The real moments on uranium, and their order, may be quite different, or they may vanish.", "r²SCAN puts the filled 5f levels of uranium too high and the empty ones too low, so the real gap may be much wider than r²SCAN's, as it was by 1.5 to 2 eV in our tests of three dioxides.", "With spin–orbit coupling a gap in r²SCAN+rVV10 is usually too narrow, so it needn't be nearer the real one than the gap without.", "r²SCAN+rVV10 can choose the wrong magnetic order, or give one to a crystal that really has none."], "caution": "Some of these results are doubtful; see the notes after them.", "structure": {"free_layer": {"layer_group_in_its_standard_setting": "p2/m11", "cell": {"a": 5.698, "b": 5.698, "gamma": 92.43}, "columns": ["element", "x", "y", "height_Å", "moment_within_its_sphere_μB"], "atoms": [["U", 0.1159, 0.1159, -1.605, 0.86], ["U", 0.6159, 0.6159, -1.605, -0.86], ["U", 0.3841, 0.3841, 1.605, -0.86], ["U", 0.8841, 0.8841, 1.605, 0.86], ["O", 0.3696, 0.8697, -1.606, 0.0], ["O", 0.8697, 0.3696, -1.606, 0.0], ["O", 0.3748, 0.3748, -0.719, 0.03], ["O", 0.8748, 0.8748, -0.719, -0.03], ["O", 0.1253, 0.1253, 0.719, -0.03], ["O", 0.6252, 0.6252, 0.719, 0.03], ["O", 0.1303, 0.6303, 1.606, 0.0], ["O", 0.6303, 0.1303, 1.606, 0.0], ["Cl", 0.3707, 0.3707, -3.6, 0.0], ["Cl", 0.8707, 0.8707, -3.6, 0.0], ["Cl", 0.1293, 0.1293, 3.6, 0.0], ["Cl", 0.6293, 0.6293, 3.6, 0.0]], "relaxed_in": "r²SCAN+rVV10"}, "bulk_crystal": {"cell": {"a": 4.114, "b": 18.777, "c": 3.956}, "sites": [["U", "4c", 0, 0.0851, 0.25], ["O", "4c", 0, 0.5853, 0.25], ["O", "4c", 0, 0.9619, 0.25], ["Cl", "4c", 0, 0.8091, 0.25]], "relaxed_in": "r²SCAN+rVV10", "starting_structure": "a guess, made by putting other elements into another crystal's structure, and relaxing or resizing it with learned potentials"}}, "values": {"exfoliation_energy_meV_per_Å2": 14.5, "exfoliation_energy_meV_per_atom": 29, "layer_band_gap_eV": 1.02, "layer_gap_is_direct": null, "layer_least_direct_gap_eV": 1.04, "layer_least_direct_gap_at": "a point near k = (0.08, 0.08)", "layer_band_gap_hse06_eV": 3.27, "layer_band_gap_with_spin_orbit_eV": 0.8, "layer_ionisation_energy_eV": 6.84, "layer_electron_affinity_eV": 5.82, "layer_magnetic_order": "antiferromagnetic", "layer_thickness_between_outermost_nuclei_Å": 7.2, "layer_strain_when_freed_percent": {"least": -0.4, "greatest": 0.0}, "layer_spacing_in_the_crystal_Å": 9.39, "shortest_contact_between_layers_Å": 3.61}, "ground_state": {"method": "r²SCAN+rVV10", "program": "dft", "energy_above_hull_meV_per_atom": 0, "magnetic_order": "antiferromagnetic"}, "notes_on_the_results": {"notes": ["The layer's gap comes out indirect, with its valence top at Γ and its conduction bottom at a point near k = (0.16, 0.16), but by under 0.1 eV, too little for the method to settle.", "In HSE06, by the DFT code, at the same positions and without spin–orbit coupling, the layer's gap is 3.27 eV. The crystal's gap in HSE06 is 3.28 eV.", "In the DFT code's r²SCAN+rVV10, the layer's gap is 0.80 eV with spin–orbit coupling and 1.02 eV without. The run with the coupling was started with the spins along the layer's normal.", "The cell given is the layer's magnetic one, with 2 times the area of its chemical cell.", "Another pattern of opposed spins may be lower in the crystal.", "The layer keeps about the crystal's gap, which suggests that its f electrons fill the same orbitals. If they don't, the exfoliation energy may be far off.", "The remaining notes are on the crystal's structure and ground state.", "The pattern of the opposed spins is in doubt, since the order that was lowest in rougher runs seems to lack a change of structure by which the ground state gained.", "In its magnetic order, a distortion strains the crystal by up to 0.4% and shifts atoms by up to 0.06 Å, which is averaged out in the structure that is given."]}, "run_times": {"this_property": ["r²SCAN+rVV10 single point, 5 runs (16 atoms, spin-polarised): from 8 s to 18 s (both of those: 16 k-points, cell with vacuum) on 16 vCPUs, summing to 59 s.", "r²SCAN+rVV10 relaxation in a fixed cell, 4 runs (16 atoms, 16 k-points, spin-polarised, cell with vacuum): from 10 s (6 steps) to 17 s (8 steps) on 16 vCPUs (AMD EPYC), summing to 61 s.", "r²SCAN+rVV10 single point with band energies, 5 runs (16 atoms, spin-polarised, cell with vacuum): from 9 s (15 k-points, bands at 13 k-points) to 21 s (16 k-points, bands at 42 k-points) on 16 vCPUs (AMD EPYC), summing to 73 s.", "HSE06 single point with band energies, 2 runs (16 atoms, 15 k-points, bands at 3 k-points, spin-polarised, cell with vacuum): 8.9 to 14 min each on 32 vCPUs (Intel Xeon).", "HSE06 single point with band energies, 2 runs (16 atoms, 24 k-points, bands at 2 k-points, spin-polarised): 5.4 to 10 min each on 16 vCPUs.", "PBEsol+U single point, 4 runs (16 atoms, spin-polarised): from 14 s (12 k-points) to 77 s (9 k-points, cell with vacuum) on 4 vCPUs, summing to 2.2 min.", "PBEsol+U search for the lowest filling of the orbitals, 2 runs (16 atoms, spin-polarised, light settings): 93 s (12 k-points) and 2.0 min (9 k-points, cell with vacuum) on 4 vCPUs (Intel Xeon).", "r²SCAN+rVV10+SOC single point with band energies, 2 runs (16 atoms, 15 k-points, cell with vacuum): 36 s (bands at 13 k-points) and 61 s (with a search for the band edges over many further k-points) on 16 vCPUs.", "Together these used 18 vCPU-hours."]}}